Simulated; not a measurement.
{"formula": "Ba2LaMoO6", "space_group": "C2/m", "property": "band gap and magnetic moments under pressure", "method": {"name": "r²SCAN+U (U = 2.7 eV on Mo), from cells of slightly less and more volume with the shape and atoms relaxed, at 0 K", "program": "dft", "known_error": "In our tests of r²SCAN on nine mostly stiff crystals without moments, the gap's dE/d ln V was on average 1.0 eV from the measured one and its dE/dP 7 meV per GPa, though a soft crystal's error per GPa can be many times that, and those tests say nothing of a magnet's slopes."}, "notes": ["The remaining notes are on the crystal's structure and ground state.", "The gap in r²SCAN+U may be too narrow, but a U on Mo or W can also open a gap in a crystal that is really a metal.", "r²SCAN+U can choose the wrong magnetic order, or give one to a crystal that really has none.", "A U can give moments to a compound with one d electron that really has none, as it does the metal SrVO₃, and VO₂, whose ions really pair."], "caution": "Some of these results are doubtful; see the notes after them.", "values": {"gap_slope_with_pressure_meV_per_GPa": -9.3, "gap_slope_with_log_volume_eV": 1.19, "least_direct_gap_slope_with_log_volume_eV": 0.9, "log_moment_slope_with_log_volume": 0.34, "hydrostatic_bulk_modulus_GPa": 128}, "structure": {"cell": {"a": 10.435, "b": 6.107, "c": 6.168, "beta": 125.54}, "sites": [["Ba", "4i", 0.2471, 0, 0.7376], ["La", "2a", 0, 0, 0], ["Mo", "2d", 0, 0.5, 0.5], ["O", "4i", 0.2807, 0, 0.2126], ["O", "8j", 0.0385, 0.2666, 0.3105]], "relaxed_in": "r²SCAN+U (U = 2.7 eV on Mo)", "starting_structure": "a calculated one, made by putting other elements into a structure from the Materials Project or the Crystallography Open Database and relaxing it with the learned potential PET-OMat"}, "ground_state": {"method": "r²SCAN+U", "program": "dft", "energy_above_hull_meV_per_atom": 16, "band_gap_eV": 1.09, "magnetic_order": "antiferromagnetic"}, "notes_on_the_results": {"notes": ["With 2% less and more volume (steps of 0.02 in ln V), and the shape and atoms relaxed, in the same magnetic order, the pressure changes by +2.67 and −2.44 GPa, which is a bulk modulus of 128 GPa. Each 1% of volume changes a by 0.33%, b by 0.37% and c by 0.26%, and the angles too.", "The r²SCAN+U gap changes by −23 meV when squeezed and by +24 meV when stretched, so dE/d ln V is 1.19 eV and dE/dP is −9.3 meV per GPa.", "The least direct gap changes by −17 meV when squeezed and by +19 meV when stretched, so its dE/d ln V is 0.90 eV and its dE/dP is −7.1 meV per GPa.", "The integral of the spin density's size, which is 0.12 μB per atom, changes by −0.66% when squeezed and by +0.69% when stretched, so d ln m/d ln V is 0.34.", "A slope of under 1 eV in the volume is within the method's error, so even its sign is unsure."]}, "run_times": {"this_property": ["r²SCAN+U relaxation in a fixed cell, 9 runs (20 atoms, 108 k-points, spin-polarised): from 28 s (4 steps) to 2.0 min (5 steps) on 16 vCPUs, summing to 10 min.", "r²SCAN+U single point with band energies, 3 runs (20 atoms, 108 k-points, spin-polarised): from 47 s to 1.7 min (both of those: bands at 36 k-points) on 16 vCPUs (Intel Xeon), summing to 3.4 min.", "Together these used 3.7 vCPU-hours."]}}